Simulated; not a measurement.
{"formula": "Sr2MgMoO6", "space_group": "I4/m", "property": "Seebeck coefficient against doping and temperature", "of": {"carriers": "holes"}, "method": {"name": "Boltzmann equation at a constant relaxation time, on HSE06's bands with spin–orbit coupling, as our own script fitted them to its levels and r²SCAN's", "program": "The DFT code and BoltzTraP2 26.3.1", "known_error": "In our only tests with gaps over 1 eV in r²SCAN, on three oxides and TiCoSb, whose gaps reach 2.2 eV, it fell short of all 14 measured coefficients, typically by a third."}, "notes": ["BoltzTraP2 interpolated the bands from 440 k-points that symmetry leaves distinct, and misses further points near the edges by about 1 meV.", "Each mass is that of one parabolic band with as many holes and the same conductivity or Seebeck coefficient.", "The values without an axis are for grains of all orientations side by side.", "While one sign of carrier conducts, the coefficient depends on how the relaxation time changes with energy, and not on its length. The second set of values has scattering in proportion to the density of states, which in doped crystals missed measurements by more, nearly always falling short, and sometimes had the wrong sign.", "Doping only moves the Fermi level in the static crystal's bands, which is crude at 10²¹ per cm³. Phonon drag and polarons are left out, and whether the crystal can be so doped or so heated isn't calculated.", "The remaining notes are on the crystal's structure and ground state.", "A measured crystal that otherwise matches it is reported with a distortion to a lower symmetry, which the calculated one lacks.", "The gap in r²SCAN is typically 20 to 30% too narrow, by our tests."], "caution": "Some of these results are doubtful; see the notes after them.", "values": {"net_doping_per_cm3": [1e+18, 1e+19, 1e+20, 1e+21], "seebeck_coefficient_microvolt_per_K": {"300 K": [735, 537, 339, 146], "600 K": [804, 606, 407, 212], "900 K": [841, 643, 445, 248]}, "seebeck_coefficient_with_scattering_by_density_of_states_microvolt_per_K": {"300 K": [712, 513, 316, 124], "600 K": [774, 575, 377, 181], "900 K": [810, 612, 413, 216]}, "seebeck_coefficient_by_axis_microvolt_per_K": {"a": {"300 K": [740, 541, 344, 154], "600 K": [817, 618, 420, 226], "900 K": [855, 656, 458, 261]}, "c": {"300 K": [731, 533, 335, 140], "600 K": [792, 594, 396, 199], "900 K": [828, 629, 431, 234]}}, "conductivity_over_relaxation_time_1e18_per_ohm_m_s": {"300 K": [0.014, 0.14, 1.4, 14], "600 K": [0.013, 0.13, 1.3, 12], "900 K": [0.011, 0.11, 1.1, 11]}, "conductivity_over_relaxation_time_by_axis_1e18_per_ohm_m_s": {"a": {"300 K": [0.0092, 0.092, 0.92, 9.2], "600 K": [0.0091, 0.091, 0.91, 9.0], "900 K": [0.0085, 0.085, 0.85, 8.4]}, "c": {"300 K": [0.023, 0.23, 2.3, 22], "600 K": [0.02, 0.2, 2.0, 19], "900 K": [0.016, 0.16, 1.6, 16]}}, "fermi_level_below_the_valence_band_top_eV": {"300 K": [-0.16, -0.1, -0.04, 0.04], "600 K": [-0.37, -0.25, -0.13, 0.0], "900 K": [-0.6, -0.42, -0.24, -0.05]}, "conductivity_mass_in_electron_masses": {"300 K": [2.0, 2.0, 2.0, 2.1], "600 K": [2.2, 2.2, 2.2, 2.3], "900 K": [2.5, 2.5, 2.5, 2.6]}, "seebeck_mass_in_electron_masses": {"300 K": [6.5, 6.5, 6.4, 5.9], "600 K": [5.5, 5.5, 5.5, 5.3], "900 K": [4.9, 4.9, 4.9, 4.8]}, "highest_power_factor_over_relaxation_time_1e10_W_per_m_K2_s": {"300 K": 29, "600 K": 55, "900 K": 66}, "doping_at_that_power_factor_per_cm3": {"300 K": 8e+20, "600 K": 1e+21, "900 K": 1e+21}, "seebeck_coefficient_at_that_power_factor_microvolt_per_K": {"300 K": 164, "600 K": 212, "900 K": 248}, "gap_of_these_bands_eV": 3.54}, "structure": {"cell": {"a": 5.559, "c": 7.959}, "sites": [["Sr", "4d", 0, 0.5, 0.25], ["Mg", "2a", 0, 0, 0], ["Mo", "2b", 0, 0, 0.5], ["O", "4e", 0, 0, 0.259], ["O", "8h", 0.2239, 0.2946, 0]], "relaxed_in": "r²SCAN", "starting_structure": "a measured one from the Crystallography Open Database"}, "ground_state": {"method": "r²SCAN", "program": "dft", "energy_above_hull_meV_per_atom": 0, "magnetic_order": "none"}, "notes_on_the_results": {"notes": ["The bands are r²SCAN's, corrected by a fit to HSE06's own levels at 61 k-points. Near the edges the fit misses a point that is left out of it by about 1 meV, on average.", "The bands have a gap of 3.54 eV, against a gap of 2.56 eV in r²SCAN with spin–orbit coupling.", "Within 0.3 eV of their top, the valence bands have maxima at Γ (one valley), at Γ (one valley, 0.01 eV lower), at the zone-boundary point k = (0, 0, 1) (one valley, 0.09 eV lower) and at a point near k = (0, 0, 0.27) (2 valleys, 0.20 eV lower). Here k is in the reciprocal axes of the conventional cell. Valleys with a barrier of under 15 meV between them count as one.", "The highest power factor is sought among the dopings of 10¹⁷ to 10²¹ per cm³ that give the coefficient the carriers' own sign, and leave the Fermi level within 0.5 eV of the gap. At 600 and 900 K it is still rising at one of those limits.", "The remaining notes are on the crystal's structure and ground state.", "The crystal's relaxation began in space group P-1 with 10 atoms in the primitive cell, and ended within 0.03 Å of the higher symmetry of space group I4/m."]}, "run_times": {"this_property": ["r²SCAN+SOC single point with band energies, 4 runs (10 atoms, 4×4×4 k-mesh): from 15 s (bands at 31 k-points) to 35 s (bands at 172 k-points) on 16 vCPUs (AMD EPYC), summing to 93 s.", "Gaussian-process model of a hybrid's correction to the bands, 3 runs: 2 to 4 s each on 4 vCPUs (AMD EPYC), summing to 8 s.", "HSE06+SOC single point with band energies, 2 runs (10 atoms, 60 k-points, light settings): 67 s (bands at 18 k-points) and 75 s (bands at 12 k-points) on 16 vCPUs (AMD EPYC).", "BoltzTraP2, band interpolation and Boltzmann transport (10 atoms, 12 bands, 440 irreducible k-points): 7 s on 4 vCPUs (AMD EPYC).", "BoltzTraP2, band interpolation and search for valleys (10 atoms, 12 bands, 440 irreducible k-points): 3 s on 4 vCPUs (AMD EPYC).", "Together these used 64 vCPU-minutes."]}}